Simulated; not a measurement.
{"formula": "CsB3O5", "space_group": "P2_12_12_1", "property": "surface energy and band edges", "of": {"face": "(1 0 0)", "termination": "Cs, with O at 0.50 Å, B at 1.39 Å, half a plane of O at 1.47 Å, O at 1.96 Å, O at 2.21 Å, B at 2.55 Å, O at 2.71 Å, B at 2.80 Å and Cs at 3.02 Å beneath it as cut"}, "method": {"name": "r²SCAN on a slab", "program": "dft"}, "notes": ["The cut isn't flat, but goes round some atoms.", "The cut breaks 27.0 Cs–O (3.11 to 3.93 Å) and 2.5 B–O (1.48 Å) bonds per nm², for the two new faces together.", "The slab is bare and stoichiometric. A learned potential (PET-OMat) chose its cut and starting positions, from which r²SCAN relaxed it, with its middle held.", "The remaining notes are on the crystal's structure and ground state.", "The gap in r²SCAN is typically 20 to 30% too narrow, by our tests."], "caution": "Some of these results are doubtful; see the notes after them.", "values": {"surface_energy_J_per_m2": null, "ionisation_energy_eV": null, "electron_affinity_eV": null}, "structure": {"cell": {"a": 6.047, "b": 8.48, "c": 9.599}, "sites": [["Cs", "4a", 0.0072, 0.2359, 0.1326], ["B", "4a", 0.0306, 0.9255, 0.8038], ["B", "4a", 0.071, 0.1472, 0.6445], ["B", "4a", 0.2364, 0.6275, 0.033], ["O", "4a", 0.0447, 0.7697, 0.7745], ["O", "4a", 0.0891, 0.5619, 0.944], ["O", "4a", 0.1277, 0.4804, 0.6026], ["O", "4a", 0.1682, 0.03, 0.7387], ["O", "4a", 0.2502, 0.2159, 0.5608]], "relaxed_in": "r²SCAN", "starting_structure": "a measured one from the Crystallography Open Database", "slab": {"atoms": 72, "thickness_A": 12.1, "surface_cell": {"a": 8.48, "b": 9.6, "gamma": 90.0}}}, "ground_state": {"method": "r²SCAN", "program": "dft", "energy_above_hull_meV_per_atom": 0, "magnetic_order": "none"}, "notes_on_the_results": {"notes": ["More than 3.5 Å below the face, neighbouring atoms move 1.0 Å against each other as the slab relaxes, so it may no longer be a piece of this crystal. So its figures are unreliable, and none is given as a value."], "on_the_method": {"known_error": "None applies, since it gives no value."}}, "run_times": {"this_property": ["The learned potential PET-OMat, first guess at the structure, which DFT may not use (36 atoms): 22 s on 4 vCPUs (AMD EPYC).", "The learned potential PET-OMat, screening and relaxations of candidate slabs, 4 runs: from 2.6 min (at most 128 atoms, 1 face) to 17 min (at most 128 atoms, 10 faces) on 16 vCPUs, summing to 34 min.", "r²SCAN relaxation in a fixed cell, 2 runs (72 atoms, cell with vacuum): 84 s (6 k-points, 7 steps) and 2.8 min (4 k-points, 8 steps) on 4 vCPUs.", "r²SCAN relaxation in a fixed cell, 4 runs (cell with vacuum): from 35 s (72 atoms, 6 k-points, 9 steps) to 68 s (72 atoms, 4 k-points, 14 steps) on 16 vCPUs (AMD EPYC), summing to 3.6 min.", "r²SCAN single point, 6 runs: from 16 s (36 atoms, 36 k-points) to 1.8 min (72 atoms, 8 k-points, cell with vacuum) on 4 vCPUs, summing to 5.2 min.", "r²SCAN single point, 5 runs (cell with vacuum): from 16 s (72 atoms, 4 k-points) to 57 s (108 atoms, 12 k-points) on 16 vCPUs (AMD EPYC), summing to 3.0 min.", "r²SCAN single point with band energies, 2 runs (108 atoms, cell with vacuum): 75 s (8 k-points, bands at 14 k-points) and 2.1 min (12 k-points, bands at 16 k-points) on 16 vCPUs (AMD EPYC).", "r²SCAN single point with band energies, 2 runs (36 atoms, bands at 1 k-point): 14 s (16 k-points) and 17 s (12 k-points) on 4 vCPUs (AMD EPYC).", "HSE06 single point with band energies (36 atoms, 12 k-points, bands at 1 k-point): 26 s on 16 vCPUs (AMD EPYC).", "HSE06 single point, 2 runs (72 atoms, cell with vacuum): 47 s (2 k-points) and 68 s (4 k-points) on 16 vCPUs (AMD EPYC).", "Together these used 13 vCPU-hours.", "These runs were for 4 cuts of its faces together."]}}